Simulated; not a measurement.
{"formula": "Ti8FeGa2", "space_group": "Immm", "property": "altermagnetism and spin splitting", "method": {"name": "r²SCAN", "program": "dft", "known_error": "Its classing of a given order agreed with a second analysis for all 137 antiferromagnets in our tests, so it is as sure as the calculated order and structure."}, "notes": ["The remaining notes are on the crystal's structure and ground state.", "r²SCAN puts the magnetic metals Cr, Fe and Co too low in energy beside many of their compounds, so one that has been made can seem unstable, most of all where that element is among its competing phases.", "r²SCAN can give a metal moments that are too large, or that the real one lacks, and can choose the wrong order."], "structure": {"cell": {"a": 4.534, "b": 5.996, "c": 12.987}, "sites": [["Ti", "4g", 0, 0.2619, 0], ["Ti", "4i", 0, 0, 0.1775], ["Ti", "8l", 0, 0.2336, 0.369], ["Fe", "2b", 0, 0.5, 0.5], ["Ga", "4j", 0.5, 0, 0.3124]], "relaxed_in": "r²SCAN", "starting_structure": "a calculated one from the Alexandria database"}, "values": {"is_altermagnet": false, "largest_spin_moment_within_a_sphere_μB": 0.95}, "ground_state": {"method": "r²SCAN", "program": "dft", "energy_above_hull_meV_per_atom": 56, "magnetic_order": "antiferromagnetic"}, "notes_on_the_results": {"notes": ["In the calculated order, spins are opposed in all of the Fe–Ti2 pairs at 3.23 Å and in all of the Ti2–Ti2 pairs at 4.20 Å. An element's sites are numbered as they come in the structure. The real crystal's pattern can be another.", "It isn't an altermagnet, since a translation takes one spin's atoms to the other's, which makes the two spins' bands the same at every k-point. None of the orders that were searched is one."]}}